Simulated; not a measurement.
{"formula": "BiTiO3Cl", "space_group": "C2/m", "property": "refractive index and optical absorption", "method": {"name": "r²SCAN with spin–orbit coupling, by independent particles, with the shift that would give HSE06's gap without the coupling, and without excitons, local fields or phonons", "program": "dft", "known_error": "In our tests it missed 15 measured gaps of compounds of Tl, Pb or Bi by 0.4 eV on average, mostly too low, and eight refractive indices were 4% too high."}, "notes": ["Each transition is smeared by 0.1 eV, which limits how well an onset is placed.", "Local fields would lower the index and the absorption most for light polarised perpendicular to its layers. In our tests on four layered semiconductors, that index less the one within the layers was 0.2 to 0.6 too high, so a large birefringence may be half the real one, and a small one many times too small or of the wrong sign.", "The onsets share the error of HSE06's gap. In our tests on 25 oxides of early transition metals to which it gave 2 to 4 eV, HSE06 missed the measured gap, mostly an edge of absorption, by 0.4 eV on average, and was usually too wide.", "The remaining notes are on the crystal's structure and ground state.", "Without spin–orbit coupling, a wide gap in r²SCAN+rVV10 of an oxide of Bi is typically within about 10% of the measured edge of absorption.", "With spin–orbit coupling a gap in r²SCAN+rVV10 is usually too narrow, so it needn't be nearer the real one than the gap without."], "values": {"refractive_index_at_long_wavelengths": 2.31, "electronic_permittivity": 5.32, "refractive_index_at_589_nm": 2.41, "refractive_index_at_589_nm_by_polarisation": {"at 34° from c": 2.31, "along b": 2.44, "at 15° from a": 2.48}, "birefringence_at_long_wavelengths": 0.14, "birefringence_at_589_nm": 0.166, "abbe_number": 16, "onset_of_direct_absorption_at_1_per_μm_eV": 3.83, "onset_above_band_gap_eV": 0.2, "onset_of_direct_absorption_at_10_per_μm_eV": 3.98, "direct_absorption_at_589_nm_per_μm": 0, "efficiency_of_an_ideal_solar_cell_0.5_μm_thick_by_direct_absorption_percent": 0.2}, "structure": {"cell": {"a": 9.602, "b": 3.854, "c": 10.802, "beta": 108.16}, "sites": [["Bi", "4i", 0.2302, 0, 0.2091], ["Ti", "4i", 0.3769, 0, 0.5621], ["O", "4i", 0.164, 0, 0.4441], ["O", "4i", 0.3355, 0, 0.7208], ["O", "4i", 0.4181, 0, 0.3848], ["Cl", "4i", 0.1004, 0, 0.8907]], "relaxed_in": "r²SCAN+rVV10", "starting_structure": "a calculated one, made by putting other elements into a structure from the Materials Project or the Crystallography Open Database and relaxing it with the learned potential PET-OMat"}, "ground_state": {"method": "r²SCAN+rVV10", "program": "dft", "energy_above_hull_meV_per_atom": 38, "magnetic_order": "none"}, "notes_on_the_results": {"notes": ["Every transition is moved up by 0.93 eV, which without the coupling would make the least direct gap 4.07 eV, as in HSE06. The coupling narrows r²SCAN's least direct gap by 0.25 eV, to 2.90 eV, which the shift makes 3.83 eV. It narrows r²SCAN's band gap by 0.16 eV, and the same change turns the 3.78 eV in HSE06 into 3.62 eV.", "All polarisations reach 1 per μm together, at 3.83 eV.", "Up to 11 eV, the mean ε₂, smoothed by 0.1 eV, has peaks of 8.1 at 5.4 eV and 6.2 at 8.2 eV.", "Without the coupling, by the same functional and shift, absorption would reach 1 per μm at 4.07 eV, which is 0.29 eV above its band gap of 3.78 eV; the spread between polarisations would be 0.17 eV; the index at 589 nm would be 2.35; the Abbe number would be 19.4; a film's efficiency would be 0.0%.", "HSE06's own gap with the coupling is 3.44 eV, where this spectrum takes 3.62."]}, "run_times": {"this_property": ["r²SCAN single point, 2 runs (12 atoms): 8 s (48 k-points) and 18 s (200 k-points) on 4 vCPUs (Intel Xeon).", "r²SCAN single point with band energies (12 atoms, 48 k-points, bands at 103 k-points): 8 s on 16 vCPUs (Intel Xeon).", "r²SCAN single point with band energies, 2 runs (12 atoms, 48 k-points): 15 s (bands at 36 k-points) and 16 s (bands at 26 k-points) on 4 vCPUs (Intel Xeon).", "HSE06 single point with band energies (12 atoms, 54 k-points, bands at 7 k-points): 35 s on 16 vCPUs (Intel Xeon).", "r²SCAN+SOC single point with band energies (12 atoms, 48 k-points, with a search for the band edges over many further k-points): 15 s on 16 vCPUs (Intel Xeon).", "r²SCAN+SOC single point with independent-particle optics (12 atoms, 98 k-points, 2,646-point k-mesh for the optics, 204 bands): 13 min on 16 vCPUs (Intel Xeon).", "r²SCAN single point with independent-particle optics (12 atoms, 98 k-points, 2,646-point k-mesh for the optics, 102 bands): 90 s on 16 vCPUs (Intel Xeon).", "r²SCAN single point with independent-particle optics (12 atoms, 108 k-points, 102 bands, k·p interpolation between the k-points): 50 s on 4 vCPUs (Intel Xeon).", "Together these used 4.2 vCPU-hours."]}}